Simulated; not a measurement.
{"formula": "SrAg2CrF8", "space_group": "P2/m", "property": "orbital make-up of the electronic states", "method": {"name": "r²SCAN+U (U = 1 eV on Cr), with Löwdin's projections of the states", "program": "our DFT code", "known_error": "In our tests on eleven compounds of Cr to Ni, VASP's U, which acts on other orbitals than our DFT code's, gave the d states 1 to 9 points more of the valence edge, in one made the lowest empty state another band's, and moved the d states' centre up by up to 0.4 eV and the anion's p down by up to 0.6 in the five where those were compared, while another choice of orbitals often changes a share by 10 to 60% of itself."}, "notes": ["Our DFT code projects the states on free atoms' orbitals, made orthogonal by Löwdin's method, and our own script averages over energy, so counts and shares are approximate.", "A shell's centre is the mean energy of the middle 80% of its filled states, over all its element's atoms, and its marks are the means around their 10% and 90% points. Its count includes its share of the bonds, so a formally empty shell has one too.", "What a shell has below the lowest energy that is counted, as in the 2s bands of N, O and F, is left out, so its count can be short.", "Energies are from the Fermi level, and states are counted down to −12 eV. A shell may have gaps between its marks, so its centre is a mean and needn't be a level. Weight in a distant band can pull a mark far out, and the centre too.", "The U lowers the filled states of the shell that it acts on and raises the empty ones, so these figures depend on its size.", "Densities of states are of both spins, and are converged to about 5%, except beside narrow peaks and in dips. Those at the Fermi level are averaged over about 0.1 eV, so beside a steep edge they take in its tail.", "The rest of the states lies in shells that aren't named, such as most elements' outer s, or in no orbital, as between the atoms. Most metals' empty p shells aren't projected on, so their neighbours' counts and shares take in part of that weight.", "The empty d shell of Sr is projected on for the shares, and not for the counts.", "The d shell of Sr is wide enough to take in part of the neighbours' states, so its weight at the Fermi level can be too high.", "The remaining notes are on the crystal's structure and ground state.", "r²SCAN+U can choose the wrong magnetic order, or give one to a crystal that really has none."], "caution": "The crystal's structure or ground state is in some doubt; see the notes after the results.", "values": {"filled_shells": {"Ag 4d": {"electrons_per_atom": 9.6, "centre_eV": -1.82, "lower_mark_eV": -4.3, "upper_mark_eV": -0.8}, "Cr 3d": {"electrons_per_atom": 3.8, "centre_eV": -2.41, "lower_mark_eV": -5.4, "upper_mark_eV": -0.3}, "F 2p": {"electrons_per_atom": 5.7, "centre_eV": -3.89, "lower_mark_eV": -5.3, "upper_mark_eV": -2.1}}, "states_at_the_fermi_level_per_eV_per_atom": 0.089, "mean_states_per_eV_per_atom_in_ranges_from_the_fermi_level": {"−1.5 to 0 eV": 0.66, "−0.3 to 0 eV": 0.26, "0 to 0.3 eV": 0.21, "0 to 1.5 eV": 0.055}, "shares_at_the_fermi_level_percent": {"Ag 4d": 55, "F 2p": 29, "Cr 3d": 13, "the rest": 2}, "states_at_the_fermi_level_per_eV_per_atom_of_its_element": {"Ag 4d": 0.3, "Sr 4d": 0.003, "Cr 3d": 0.14, "F 2p": 0.039}}, "structure": {"cell": {"a": 4.473, "b": 7.099, "c": 5.353, "beta": 96.65}, "sites": [["Ag", "2i", 0, 0.2603, 0], ["Sr", "1g", 0.5, 0, 0.5], ["Cr", "1h", 0.5, 0.5, 0.5], ["F", "2m", 0.0156, 0, 0.2425], ["F", "2n", 0.1297, 0.5, 0.2826], ["F", "4o", 0.3945, 0.2987, 0.7114]], "relaxed_in": "r²SCAN+U (U = 1 eV on Cr)", "starting_structure": "a calculated one from the Alexandria database"}, "ground_state": {"method": "r²SCAN+U", "program": "our DFT code", "energy_above_hull_meV_per_atom": 48, "magnetic_order": "ferrimagnetic", "kind_of_order_is_decided_in_this_method": false}, "notes_on_the_results": {"notes": ["Within 1.5 eV of the Fermi level the density of states, per eV and atom and averaged over about 0.1 eV, is highest (1.63) at the lower end of that range. Within 1.5 eV of the Fermi level it is lowest (0.000) at the upper end of that range.", "The remaining notes are on the crystal's structure and ground state.", "The magnetic order is undecided, since the lowest states are too close to rank with confidence.", "The electrons with a U may settle in several states, and this is the lowest that a search found in this cell.", "The crystal comes out as a metal with its U, which suits insulators: a U favours moments, and an order of charges or orbitals that would open a gap can be missed."]}, "run_times": {"this_property": ["Our DFT code, r²SCAN+U single point with density of states, 2 runs (12 atoms, 280 k-points, 1,950-point k-mesh for the density of states, spin-polarised): 92 s to 1.8 min each on 16 vCPUs (AMD EPYC).", "Of these, the runs added for the analysis of the shells (methods run: r²SCAN+U) used 29 vCPU-minutes.", "Of these, the runs added for the analysis of the Fermi level (methods run: r²SCAN+U) used 25 vCPU-minutes.", "A calculation may also rest on runs that weren't added for it."]}}